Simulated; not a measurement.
{"formula": "PtSbSe", "space_group": "P2_13", "property": "phonon-limited electrical resistivity", "method": {"name": "Harmonic phonons and their coupling to the electrons by linear response in r²SCAN, without spin–orbit coupling, and then the Boltzmann equation, whose result our own script scales to the converged plasma energy", "program": "dft", "known_error": "In our tests it gave 0.35 to 1.6 times the measured resistivities of 37 compounds, and typically 0.85 times."}, "notes": ["The mesh of phonons stands for a supercell 11 Å wide. The electrons' smearing of 0.4 eV, with which the phonons were calculated, can hide a weak charge-density wave. For the sums over the Fermi surface, the phonons and their coupling were interpolated onto a much denser mesh.", "The wire is a square one along an edge of the cubic cell, whose walls scatter every electron diffusely. Wires in other directions may differ: in our two tests on cubic metals, they gave up to 7% more in NiAl, and about twice as much in ReO₃.", "Spin–orbit coupling is left out, which may matter with Pt.", "In our tests on 20 superconductors, λ in r²SCAN was typically 1.5 times the value inferred from experiment."], "caution": "Some of these results are doubtful; see the notes after them.", "values": {"resistivity_300K_microohm_cm": 49, "resistivity_rise_300K_percent_per_K": 0.35, "resistivity_77K_microohm_cm": 9.1, "resistivity_of_8nm_wire_along_best_of_three_axes_300K_microohm_cm": 85, "current_weighted_mean_free_path_300K_nm": 5.9, "drude_lifetime_300K_fs": 8.9, "electronic_thermal_conductivity_by_wiedemann_franz_300K_W_per_m_K": 15, "plasma_energy_eV": 3.4, "root_mean_square_fermi_speed_1e6_m_per_s": 0.44, "states_of_both_spins_at_fermi_level_per_eV_per_atom": 0.48, "electron_phonon_coupling_lambda": 0.49, "transport_electron_phonon_coupling": 0.49, "phonon_energy_below_which_half_of_the_transport_coupling_lies_meV": 13, "phonon_energy_below_which_half_of_the_resistivity_at_77K_lies_meV": 11}, "structure": {"cell": {"a": 6.39}, "sites": [["Pt", "4a", 0.0002, 0.0002, 0.0002], ["Sb", "4a", 0.6234, 0.6234, 0.6234], ["Se", "4a", 0.3815, 0.3815, 0.3815]], "relaxed_in": "r²SCAN", "starting_structure": "a calculated one from the Materials Project"}, "ground_state": {"method": "r²SCAN", "program": "dft", "energy_above_hull_meV_per_atom": 22, "magnetic_order": "none"}, "notes_on_the_results": {"notes": ["The density of states is averaged over much less than 0.1 eV, and a mean over that range differs from it.", "In μΩ cm, the resistivity is 1207 times the transport coupling, λ_tr, over the square of the plasma energy in eV, times 0.97 for how fully 300 K excites the phonons, and times 0.97 for the rest: the current favours the states that scatter least, and the bands change within kT of the Fermi level. The rise with temperature and the value at 77 K are by Ziman's formula, which at 77 K lay 10 to 80% above the full Boltzmann equation in our tests.", "The mean free path isn't scaled to the converged plasma energy, and its convergence with the mesh for the Fermi surface wasn't checked. With an eighth of the points on the mesh for the Fermi surface, the resistivity comes out 5% lower, and the wire's differs by 2%. The full mesh's density of states is within 3% of the converged one. The phonons' own mesh wasn't refined. At q = (0.5, 0, 0) and q = (0.5, 0.5, 0.5) in the reciprocal axes of the cell that is given, where a distortion would double the primitive cell, the phonons are merely interpolated, so an instability there could be missed."]}, "run_times": {"this_property": ["r²SCAN single point, 2 runs (12 atoms): 8 s (32 k-points) and 18 s (432 k-points) on 4 vCPUs (AMD EPYC).", "r²SCAN relaxation (12 atoms, 128 k-points, 2 steps): 16 s on 4 vCPUs (AMD EPYC).", "r²SCAN DFPT electron–phonon coupling with its ground state, Boltzmann resistivity and Eliashberg equations (12 atoms, 108 k-points, 4-point q-mesh, 2,048-point fine k- and q-mesh): 21 min on 60 vCPUs (Intel Xeon).", "Together these used 21 vCPU-hours."]}}